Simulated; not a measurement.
{"formula": "Mo7Cr", "space_group": "R-3m", "property": "plasma frequency and Fermi velocity", "method": {"name": "r²SCAN", "program": "The DFT code and BoltzTraP2 26.3.1", "known_error": "In our tests on 28 metals, its plasma frequencies missed the measured ones by 13% in the median and were mostly too high, most of all in the magnets Fe and FeSn, at 1.7 and 2.6 times the measured."}, "notes": ["BoltzTraP2 interpolated the bands from 14212 irreducible k-points. The sums over the Fermi surface are at 300 K, without spin–orbit coupling. The plasma frequency is Drude's, unscreened. All electrons are taken to have one mean free path λ, which isn't calculated. Correlations that make electrons heavier are left out.", "These are the figures of the magnetic order that is given, and can change much with that order.", "The remaining notes are on the crystal's structure and ground state.", "r²SCAN puts the magnetic metals Cr, Fe and Co too low in energy beside many of their compounds, so one that has been made can seem unstable, most of all where that element is among its competing phases.", "r²SCAN can give a metal moments that are too large, or that the real one lacks, and can choose the wrong order."], "structure": {"cell": {"a": 8.844, "c": 10.837}, "sites": [["Mo", "6c", 0, 0, 0.125], ["Mo", "18h", 0.1665, 0.8335, 0.4582], ["Mo", "18h", 0.1661, 0.8339, 0.7083], ["Cr", "6c", 0, 0, 0.3764]], "relaxed_in": "r²SCAN", "starting_structure": "a calculated one from the Alexandria database"}, "values": {"plasma_frequency_eV": 4.03, "rms_fermi_velocity_1e5_m_per_s": 4.85, "resistivity_times_mean_free_path_1e-16_ohm_m2": 16.3, "lowest_plasma_frequency_eV": 3.98, "highest_plasma_frequency_eV": 4.12, "resistivity_times_mean_free_path_along_best_axis_1e-16_ohm_m2": 15.7, "resistivity_times_mean_free_path_along_worst_axis_1e-16_ohm_m2": 16.6}, "ground_state": {"method": "r²SCAN", "program": "dft", "energy_above_hull_meV_per_atom": 63, "magnetic_order": "antiferromagnetic"}, "notes_on_the_results": {"notes": ["The plasma frequency is 3.98 eV in the ab plane and 4.12 along c, with a root mean square of 4.03. On their own k-mesh, these sums have 0.40 states per eV and atom at the Fermi level.", "The resistivity times λ is 16.6 × 10⁻¹⁶ Ω m² in the ab plane and 15.7 along c, with a harmonic mean of 16.3."]}, "run_times": {"this_property": ["r²SCAN single point with band energies, 66 runs (16 atoms, 500 k-points, spin-polarised): from 41 s (bands at 98 k-points) to 4.7 min (bands at 382 k-points) on 16 vCPUs, summing to 2.1 h.", "BoltzTraP2, band interpolation and Boltzmann transport, 5 runs (16 atoms, 24 bands): from 7 s (58 irreducible k-points) to 34 s (1,782 irreducible k-points) on 4 vCPUs (AMD EPYC), summing to 75 s.", "BoltzTraP2, band interpolation and Boltzmann transport, 2 runs (16 atoms, 24 bands): 1.9 min (4,976 irreducible k-points) and 17 min (14,212 irreducible k-points) on 32 vCPUs.", "Together these used 44 vCPU-hours."]}}